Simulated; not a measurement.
{"formula": "GeSb2Se4", "space_group": "R-3m", "property": "effective masses", "method": {"name": "r²SCAN+rVV10 without spin–orbit coupling or phonons, as the bare bands' conductivity masses, averaged over each edge's carriers at 300 K", "program": "The DFT code and BoltzTraP2 26.3.1", "known_error": "In our tests against HSE06 with spin–orbit coupling, r²SCAN's mean masses were 8% off for the electrons of 12 semiconductors and 13% off for the holes of nine, which were mostly too light."}, "notes": ["A carrier's mass is the harmonic mean over directions.", "The distance to the next band is the least at one k-point, among the states within 0.1 eV of the edge.", "Spin–orbit coupling on its heavy atoms can change the masses markedly.", "Coordinates of k are in the reciprocal axes of the conventional cell.", "The remaining notes are on the crystal's structure and ground state.", "The ground state's two gaps alone don't show whether spin–orbit coupling has inverted the bands."], "caution": "Some of these results are doubtful; see the notes after them.", "structure": {"cell": {"a": 4.009, "c": 38.682}, "sites": [["Ge", "3a", 0, 0, 0], ["Sb", "6c", 0, 0, 0.4236], ["Se", "6c", 0, 0, 0.1302], ["Se", "6c", 0, 0, 0.2923]], "relaxed_in": "r²SCAN+rVV10", "starting_structure": "a calculated one from the Open Quantum Materials Database"}, "values": {"electron_mass_mₑ": 0.19, "electron_masses_by_direction_mₑ": {"in the ab plane": 0.15, "along c": 0.43}, "electron_density_of_states_mass_mₑ": 0.19, "effective_density_of_conduction_states_at_300_K_per_cm3": 2e+18, "conduction_bottom_at": "zone-boundary point k = (0, 0, 1.5)", "distance_to_the_next_conduction_band_eV": 0.54, "hole_mass_mₑ": 0.22, "hole_masses_by_direction_mₑ": {"in the ab plane": 0.19, "along c": 0.31}, "hole_density_of_states_mass_mₑ": 0.2, "effective_density_of_valence_states_at_300_K_per_cm3": 2.3e+18, "valence_top_at": "zone-boundary point k = (0, 0, 1.5)", "distance_to_the_next_valence_band_eV": 1.06}, "ground_state": {"method": "r²SCAN+rVV10", "program": "dft", "energy_above_hull_meV_per_atom": 30, "magnetic_order": "none"}, "notes_on_the_results": {"notes": ["Spin–orbit coupling may invert these bands, which would make these masses false.", "The remaining notes are on the crystal's structure and ground state.", "In r²SCAN+rVV10, a gap as narrow as this crystal's is often half the real one, or less."]}, "run_times": {"this_property": ["r²SCAN+rVV10 single point with band energies, 2 runs (7 atoms, 128 k-points): 9 s (bands at 48 k-points) and 10 s (bands at 99 k-points) on 4 vCPUs (AMD EPYC).", "r²SCAN+rVV10 single point with band energies, 4 runs (7 atoms, 128 k-points): from 5 s (bands at 320 k-points) to 7 s (bands at 261 k-points) on 16 vCPUs (AMD EPYC), summing to 25 s.", "BoltzTraP2, band interpolation and Boltzmann transport (7 atoms, 2 bands, 523 irreducible k-points): 22 s on 4 vCPUs (AMD EPYC).", "Together these used 9.4 vCPU-minutes."]}}